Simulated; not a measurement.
{"formula": "Y2IrCu", "space_group": "P4/mmm", "property": "plasma frequency and Fermi velocity", "method": {"name": "r²SCAN", "program": "The DFT code and BoltzTraP2 26.3.1", "known_error": "In our tests on 28 metals, its plasma frequencies missed the measured ones by 13% in the median and were mostly too high, most of all in the magnets Fe and FeSn, at 1.7 and 2.6 times the measured."}, "notes": ["BoltzTraP2 interpolated the bands from 594 irreducible k-points. The sums over the Fermi surface are at 300 K, without spin–orbit coupling. The plasma frequency is Drude's, unscreened. All electrons are taken to have one mean free path λ, which isn't calculated. Correlations that make electrons heavier are left out."], "caution": "The crystal's structure or ground state is in some doubt; see the notes after the results.", "values": {"plasma_frequency_eV": 5.29, "rms_fermi_velocity_1e5_m_per_s": 6.02, "resistivity_times_mean_free_path_1e-16_ohm_m2": 11.0, "lowest_plasma_frequency_eV": 5.08, "highest_plasma_frequency_eV": 5.4, "resistivity_times_mean_free_path_along_best_axis_1e-16_ohm_m2": 10.9, "resistivity_times_mean_free_path_along_worst_axis_1e-16_ohm_m2": 11.2}, "structure": {"cell": {"a": 4.857, "c": 3.431}, "sites": [["Y", "2e", 0, 0.5, 0.5], ["Ir", "1a", 0, 0, 0], ["Cu", "1c", 0.5, 0.5, 0]], "relaxed_in": "r²SCAN", "starting_structure": "a calculated one from the Open Quantum Materials Database"}, "ground_state": {"method": "r²SCAN", "program": "dft", "energy_above_hull_meV_per_atom": 60, "magnetic_order": "none"}, "notes_on_the_results": {"notes": ["The plasma frequency is 5.40 eV in the ab plane and 5.08 along c, with a root mean square of 5.29. On their own k-mesh, these sums have 0.60 states per eV and atom at the Fermi level.", "The resistivity times λ is 10.9 × 10⁻¹⁶ Ω m² in the ab plane and 11.2 along c, with a harmonic mean of 11.0.", "The remaining notes are on the crystal's structure and ground state.", "The crystal lies 60 meV per atom above another structure of this formula, one from Alexandria in space group P2_1/m."]}, "run_times": {"this_property": ["r²SCAN single point with band energies, 5 runs (4 atoms, 512 k-points): from 11 s (bands at 100 k-points) to 21 s (bands at 320 k-points) on 4 vCPUs (Intel Xeon), summing to 86 s.", "BoltzTraP2, band interpolation and Boltzmann transport, 3 runs (4 atoms, 5 bands): from 7 s (250 irreducible k-points) to 9 s (100 irreducible k-points) on 4 vCPUs (AMD EPYC), summing to 24 s.", "Together these used 7.3 vCPU-minutes."]}}